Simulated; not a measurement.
{"formula": "Cs2HfF6", "space_group": "P-3m1", "property": "relaxed structure and ground state", "method": {"name": "MS2", "program": "VASP 6.6.1", "in_general": "The crystal is relaxed with density functional theory in VASP, a plane-wave PAW code, using MS2, a meta-GGA functional, with spin. DFT starts from a learned potential's guess (PET-MAD or PET-OMat) where that lies near the starting structure, and from the starting structure too where the guess goes far. A few collinear magnetic orders are tried wherever a moment survives, and the relaxation keeps the starting symmetry unless such an order lowers it. All this is at 0 K, for perfectly ordered crystals, without zero-point energy, spin–orbit coupling, a Hubbard U or long-range dispersion forces. VASP gives the energies, forces and stresses, and our own optimiser moves the atoms and the cell, with the stress corrected for the finite cutoff. In our tests, runs on one structure settled in states up to 0.17 eV per atom apart, and volumes were up to 8% too small."}, "structure": {"cell": {"a": 6.386, "c": 5.041}, "sites": [["Cs", "2d", "1/3", "2/3", 0.3043], ["Hf", "1a", 0, 0, 0], ["F", "6i", 0.1509, 0.8491, 0.7804]], "relaxed_in": "MS2", "starting_structure": "a measured one from the Crystallography Open Database", "before_relaxation": {"space_group": "P-3m1", "cell": {"a": 6.39, "c": 5}, "sites": [["Cs", "2d", "1/3", "2/3", 0.308], ["Hf", "1a", 0, 0, 0], ["F", "6i", 0.16, 0.84, 0.802]]}}, "values": {"volume_Å3_per_atom": 19.78, "density_g_per_cm3": 5.21, "formation_energy_eV_per_atom": -3.427, "band_gap_eV": 7.89, "least_direct_gap_eV": 7.89, "magnetic_order": "none"}, "measured": ["Measured at an unlisted temperature: a = 6.390 Å and c = 5.000 Å (Bode and Teufer, Zeitschrift für anorganische und allgemeine Chemie 283, 18, 1956; COD 1534289). The relaxed volume is 0.7% larger. In the measured cell, the relaxed fractional coordinates put every atom within 0.15 Å of its measured place."], "notes_on_the_results": {"notes": ["Relaxed Cs₂HfF₆: space group P-3m1, 9 atoms in the primitive cell, 19.78 Å³ per atom, 5.21 g/cm³", "Neighbours: Cs has 12 F (3 at 3.14, 6 at 3.23 and 3 at 3.32 Å) [CsF₁₂ anticuboctahedron]. Hf has 6 F at 2.00 Å [HfF₆ octahedron]. F has 1 Hf at 2.00 Å and 4 Cs (1 at 3.14, 2 at 3.23 and 1 at 3.32 Å). The shortest Cs–Hf distance is 3.99 Å.", "DFT ends in this structure both from the starting structure and from a learned potential's guess.", "Formation energy: −3.427 eV per atom, from bcc Cs (space group Im-3m), hcp Hf (space group P6_3/mmc) and F₂ molecules.", "Magnetism: no moments survive from a start with parallel spins.", "Band gap (MS2): 7.89 eV, direct, at Γ. The valence bands are as high at a point near k = (0, 0, 0.23), to within 0.01 eV. Here k is in the reciprocal axes of the conventional cell."]}, "run_times": {"this_calculation": ["VASP, MS2 single point, 3 runs (9 atoms): from 93 s (150 k-points) to 2.2 min (36 k-points, spin-polarised, light settings) on 4 vCPUs (AMD EPYC), summing to 5.9 min.", "The learned potential PET-OMat, finite-difference Hessian to precondition DFT's relaxation, 2 runs (9 atoms): 8 to 10 s each on 4 vCPUs (Intel Xeon).", "VASP, MS2 relaxation, 2 runs (9 atoms, 36 k-points): 2.3 min (3 steps) and 3.0 min (4 steps) on 4 vCPUs (AMD EPYC).", "VASP, MS2 single point with band energies (9 atoms, 60 k-points, bands at 73 k-points): 4.2 min on 4 vCPUs (AMD EPYC).", "Together these used 63 vCPU-minutes."]}}